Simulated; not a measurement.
{"formula": "CoAsS", "space_group": "Pmn2_1", "property": "point defect", "of": {"defect": "Cl on S's site"}, "method": {"name": "HSE06 supercell at one k-point, with the atoms held where r²SCAN left them after a search in PBEsol, and corrected for its size", "program": "VASP 6.6.1, with our DFT code for the band gap and the permittivities, our DFT code for the step to the valence-band top, and pydefect 0.10.1 for the correction", "known_error": "Twenty donors' levels were 0.13 eV from measured ones on average, but the eight deeper than 0.1 eV were 0.3 off and the worst 1.2; those tests had no host whose gap r²SCAN closes. Any check of this hybrid's levels against measurement, here or in the notes, used r²SCAN's step from the supercell's highest filled level to the valence-band top. None was repeated with the hybrid's own step, which is used here. That step is calculated in our DFT code, and is taken to be the same in VASP."}, "notes": ["Only the nearest neighbours are listed, so longer bonds may be left out.", "HSE06 may make the gap of a non-magnetic compound of Co far too wide, as it does pyrite's by over 1 eV, so levels may lie nearer one edge or both than is given."], "caution": "Some of these results are doubtful; see the notes after them.", "structure": {"cell": {"a": 3.467, "b": 4.585, "c": 5.546}, "sites": [["Co", "2a", 0, 0.2388, 0], ["As", "2a", 0, 0.4585, 0.3758], ["S", "2a", 0, 0.0512, 0.6258]], "relaxed_in": "r²SCAN", "starting_structure": "a measured one from the Crystallography Open Database"}, "values": {"host_band_gap_eV": 0.82, "stable_charges": [1, 0], "further_charges_may_be_stable": true, "transition_levels": [{"charges": "+1/0", "above_valence_band_eV": 0.45, "below_conduction_band_eV": 0.37}]}, "ground_state": {"method": "r²SCAN", "program": "our DFT code", "energy_above_hull_meV_per_atom": 0, "magnetic_order": "none"}, "notes_on_the_results": {"notes": ["Charges from +1 to −1 were calculated, in a supercell of 60 atoms whose images lie 10.0 Å apart. There, at one mean-value k-point, away from Γ, VASP relaxed ten defect structures with PBEsol, and then, with r²SCAN, the best at each charge that the defect held. A relaxation stops, often at its first step in the second functional, once it is predicted to gain under 4 meV more in the first or 8 meV in the second, and that gain is counted. One that runs out of steps may have up to 50 meV left. The size correction (after Kumagai and Oba) uses a static permittivity of 20 to 23 by axis. That permittivity may not be converged.", "VASP then ran HSE06 on two of the defect's structures and on the perfect cell, with the atoms held. Those are the states that were stable in r²SCAN or might become so, and the hybrid hasn't tested any other charge. The valence-band top is the perfect cell's highest level, moved by HSE06's own step from its k-point to the true top, and the gap of 0.8 eV is HSE06's by our DFT code. The step from the perfect cell's highest filled level to the valence-band top is 0.74 eV, by two HSE06 runs in our DFT code on r²SCAN's structures: the perfect supercell at its one k-point, and the crystal's own cell on a k-mesh. Having only one k-point shifts that level, usually downwards through the exact exchange, and counting the step from it cancels that error.", "As the Fermi level rises through the gap, the defect's charge goes from +1 to 0. (+1/0) lies 0.45 eV above the valence-band top and 0.37 eV below the conduction-band bottom. No negative state was found to be stable in the gap.", "Counting from the valence-band top, the study from r²SCAN's energies, in the same gap, has (+1/0) shallow, about 0.023 eV from the conduction-band bottom by a hydrogen-like model.", "At a charge of +1, it has 3 Co at 2.25 to 2.39 Å and 1 As at 2.50 Å, where S had 3 Co at 2.25 to 2.29 Å and 1 As at 2.33 Å. At a charge of 0, with one unpaired electron and 53% of the atoms' spin on two Co, it has 3 Co at 2.25 to 2.39 Å and 1 As at 2.51 Å, where S had 3 Co at 2.25 to 2.29 Å and 1 As at 2.33 Å.", "At a charge of −1 the extra electrons spread widely from each of the search's usual starting structures that settled in PBEsol, whose conduction band lies too low. So four distorted starting structures were relaxed again at a k-point where that band lies 0.15 eV higher. None gave a settled structure with those electrons localised in the gap. A DX centre isn't ruled out.", "The remaining notes are on the crystal's structure and ground state.", "The crystal's relaxation began in space group P2_1 with 6 atoms in the primitive cell, and ended within 0.03 Å of the higher symmetry of space group Pmn2_1.", "In r²SCAN, a gap as narrow as this crystal's is often half the real one, or less."]}, "run_times": {"this_property": ["Our DFT code, r²SCAN single point (6 atoms, 96 k-points): 7 s on 4 vCPUs (AMD EPYC).", "Our DFT code, HSE06 single point with band energies (6 atoms, 192 k-points, bands at 5 k-points): 79 s on 16 vCPUs (AMD EPYC).", "Our DFT code, HSE06 single point (6 atoms, 192 k-points): 46 s on 16 vCPUs (AMD EPYC).", "Our DFT code, r²SCAN single point with band energies (6 atoms, 250 k-points, bands at 4 k-points): 9 s on 4 vCPUs (AMD EPYC).", "Our DFT code, r²SCAN DFPT Γ-point phonons, permittivity and Born charges with their ground state (6 atoms, 240 k-points, further k-points of its own for the field's response): 31 s on 16 vCPUs (AMD EPYC).", "pydefect, finite-size charge corrections, 10 runs: 1 to 3 s each on 4 vCPUs (AMD EPYC), summing to 20 s.", "Our DFT code, HSE06 single point of the perfect supercell for the step to the valence-band top (60 atoms, 1 k-point): 11 s on 16 vCPUs (Intel Xeon).", "Our DFT code, HSE06 single point with band edges for the step to the valence-band top (6 atoms, 210 k-points): 7 s on 16 vCPUs (Intel Xeon).", "Its runs, timed or not, include those on the perfect crystal, and the semilocal search for the defect's structures."]}}